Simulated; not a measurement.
{"formula": "NaIrCl4", "space_group": "C2/m", "property": "band gap", "method": {"name": "HSE06, without phonons or spin–orbit coupling, but for the values that name the coupling", "program": "dft", "known_error": "We have no test on such crystals, and in our tests on nine compounds of Pd, Pt or Ir without moments, none an oxide, fluoride or chloride, HSE06 missed the measured gap by 0.3 eV on average, either way."}, "notes": ["If this gap lies between the filled and the empty d levels of Ir, excitations within that shell can absorb light far below it.", "HSE06's band edges were sought on its k-mesh, at points where the ground state's bands lie at or near their edges, and where its own levels pointed to a narrower gap. So a place that symmetry doesn't fix is usually taken from those bands, and is only rough.", "The change that spin–orbit coupling makes to the gap is from HSE06 made self-consistent with it.", "Coordinates of k are in the reciprocal axes of the conventional cell."], "structure": {"cell": {"a": 11.065, "b": 3.595, "c": 6.85, "beta": 103.01}, "sites": [["Na", "2a", 0, 0, 0], ["Ir", "2d", 0, 0.5, 0.5], ["Cl", "4i", 0.1179, 0, 0.4157], ["Cl", "4i", 0.3734, 0, 0.1728]], "relaxed_in": "r²SCAN+rVV10", "starting_structure": "a calculated one from the Alexandria database"}, "values": {"band_gap_eV": 3.04, "gap_type": "indirect", "valence_top_at": "zone-boundary point k = (0, 0, 0.5)", "conduction_bottom_at": "near k = (0.98, 0.27, 0.03)", "least_direct_gap_eV": 3.35, "least_direct_gap_at": "near k = (0.87, 0.25, −0.61)", "band_gap_with_spin_orbit_eV": 2.97, "least_direct_gap_with_spin_orbit_eV": 3.27}, "ground_state": {"method": "r²SCAN+rVV10", "program": "dft", "energy_above_hull_meV_per_atom": 48, "band_gap_eV": 1.78, "band_gap_with_spin_orbit_eV": 1.71, "magnetic_order": "none"}, "run_times": {"this_property": ["HSE06 single point with band energies, 2 runs (6 atoms): 9 s (80 k-points, bands at 8 k-points) and 11 s (30 k-points, bands at 3 k-points) on 16 vCPUs (Intel Xeon).", "HSE06+SOC single point with band energies (6 atoms, 30 k-points, bands at 3 k-points): 47 s on 16 vCPUs (Intel Xeon).", "Together these used 18 vCPU-minutes."]}}